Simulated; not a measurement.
{"formula": "CoPt3Se8", "space_group": "R-3m", "property": "relaxed structure and formation energy", "method": {"name": "r²SCAN+rVV10", "program": "dft", "known_error": "On layered crystals in our tests, it missed measured formation enthalpies by 0.08 eV per atom and volumes by 1.9% on average. Its competing phases and elements may have used any of our builds. Put on one zero, their energies agreed within 0.13 meV per atom in nine of ten, but about one magnetic run in fifty ended in another state."}, "notes": ["A learned potential took the relaxation's first steps, and DFT finished it. No distortion of lower symmetry was looked for, except any that an order of spins or orbitals brings, so the crystal may be unstable against one.", "The values with spin–orbit coupling rest on a further run, with no atom moved. All the others leave it out.", "The hull is built from a list of measured and predicted phases of these elements, in the same method. Most of those were relaxed by a learned potential and then loosely by DFT, which in a few left the potential's cell as it was.", "In our tests the cohesive energies of 22 transition metals missed by 0.4 eV per atom on average, and a compound carries its elements' errors in proportion.", "The states at the Fermi level are averaged over about 0.1 eV.", "A label such as Se1 counts that element's sites, in the structure's order.", "The formation energy is relative to ferromagnetic fcc Co (lower in r²SCAN+rVV10 than its usual form), fcc Pt and trigonal Se.", "Our list of phases has no other structure of this formula, so none was compared."], "values": {"formation_energy_eV_per_atom": -0.383, "energy_above_hull_meV_per_atom": 40, "cohesive_energy_eV_per_atom": 4.13, "band_gap_eV": 0.0, "states_at_fermi_level_per_eV_per_atom": 0.29, "unenhanced_sommerfeld_coefficient_mJ_per_K2_per_mol_of_atoms": 0.69, "density_g_per_cm3": 8.29, "volume_Å3_per_atom": 21.29, "magnetic_order": "none", "formation_energy_with_spin_orbit_eV_per_atom": -0.38, "band_gap_with_spin_orbit_eV": 0.0, "states_at_fermi_level_with_spin_orbit_per_eV_per_atom": 0.3, "dimensions_of_bonding": 2, "is_polar": false, "nearest_neighbours_Å": {"Co–Se": 2.39, "Pt–Se": 2.49}, "neighbours": {"Co": "6 Se at 2.39 Å [CoSe₆ octahedron, angles 86 to 94°]", "Pt": "6 Se (2 at 2.49 and 4 at 2.51 Å) [PtSe₆ octahedron, angles 81 to 99°]", "Se1": "3 Pt at 2.49 Å", "Se2": "1 Co at 2.39 Å and 2 Pt at 2.51 Å"}, "shortest_distances_of_other_pairs_Å": {"Co–Pt": 3.65, "Pt–Pt": 3.65}, "lowest_mixture_of_other_formulas": [{"formula": "PtSe2", "space_group": "P-3m1", "share_of_atoms": 0.75, "formation_energy_eV_per_atom": -0.443, "structure_is_from": "the Materials Project"}, {"formula": "CoSe2", "space_group": "Pnnm", "share_of_atoms": 0.25, "formation_energy_eV_per_atom": -0.363, "structure_is_from": "the Materials Project"}], "energy_above_that_mixture_meV_per_atom": 40}, "structure": {"cell": {"a": 7.304, "c": 16.59}, "sites": [["Co", "3a", 0, 0, 0], ["Pt", "9e", 0.5, 0, 0], ["Se", "6c", 0, 0, 0.2536], ["Se", "18h", 0.1594, 0.8406, 0.0772]], "relaxed_in": "r²SCAN+rVV10", "before_relaxation": {"source": "a calculated one from the Alexandria database", "space_group": "R-3m", "cell": {"a": 7.427, "c": 17.07}, "sites": [["Co", "3a", 0, 0, 0], ["Pt", "9e", 0.5, 0, 0], ["Se", "6c", 0, 0, 0.2563], ["Se", "18h", 0.1586, 0.8414, 0.074]]}}, "notes_on_the_results": {"notes": ["Through its 6 Se, Co shares edges with 6 Pt. Through its 6 Se, Pt shares edges with 2 Co and 4 Pt.", "The strongest bonds, judged by their lengths, form layers, and the shortest contact between those is Se–Se at 3.55 Å.", "No lower state came from starting with parallel or opposed spins."]}, "run_times": {"relaxation_and_ground_state": ["The learned potential PET-OMat, first guess at the structure, which DFT may not use (12 atoms): 10 s on 4 vCPUs (AMD EPYC).", "r²SCAN+rVV10 single point, 7 runs (12 atoms): from 8 s (5×5×5 k-mesh, light settings) to 18 s (5×5×5 k-mesh, spin-polarised, light settings) on 4 vCPUs (AMD EPYC), summing to 1.7 min.", "r²SCAN+rVV10 single point, 7 runs (spin-polarised, light settings): from 12 s (12 atoms, 5×5×5 k-mesh) to 40 s (24 atoms, 108 k-points) on 16 vCPUs (AMD EPYC), summing to 2.8 min.", "r²SCAN+rVV10 relaxation, 2 runs (12 atoms): 15 s (175 k-points, 6 steps) and 16 s (7×7×7 k-mesh, 4 steps) on 16 vCPUs (AMD EPYC).", "r²SCAN+rVV10 single point with band energies (12 atoms, 6×6×6 k-mesh, bands at 111 k-points): 14 s on 16 vCPUs (AMD EPYC).", "r²SCAN+rVV10 single point with density of states (12 atoms, 80 k-points, 640-point k-mesh for the density of states): 9 s on 16 vCPUs (AMD EPYC).", "r²SCAN+rVV10+SOC single point with density of states (12 atoms, 80 k-points, 640-point k-mesh for the density of states): 23 s on 16 vCPUs (AMD EPYC).", "Together these used 73 vCPU-minutes."]}}